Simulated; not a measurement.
{"reaction": "[Ir(H₂O)₆]³⁺ + C₂O₄²⁻ ⇌ [Ir(C₂O₄)(H₂O)₄]⁺ + 2 H₂O", "what": "Binding of C₂O₄²⁻, to give Ir(III) with 1 × oxalate, at a net charge of +1", "ligand": {"name": "oxalate", "as_a_neutral_molecule": "C₂H₂O₄", "SMILES_without_its_movable_protons,_and_with_its_donors_numbered": "[O-:1]C(=[O:2])C([O-:3])=[O:4]"}, "about": "An equilibrium in water at 25 °C and infinite dilution, of the sort that decides what wet etches, cleans and polishes dissolve and keep in solution. A complex here has one central atom, and is given in its lowest form found, with whatever number of bound waters that has. Ions and ligands are crossed to fill series, so many of these species would really precipitate, polymerise or react further, or form too slowly to be seen, and none of that is considered.", "series": ["Binding of C₂O₄²⁻, to give M(III) with 1 × oxalate, at a net charge of +1", "Binding of L, with a charge of −2, to give Ir(III) with 1 × L, at a net charge of +1", "Binding of C₂O₄²⁻, to give Ir(III) with n × oxalate, at a net charge of +3 − 2n"], "method": {"solvent": "There are two models of the water, both inside a continuum. The fuller one gives each solute 12 explicit outer waters, beyond any that are bound to its centre. The other has no outer waters. The continuum has no hydrogen bonds, and hydrates small or highly charged ions too weakly, so without outer waters a reaction that neutralises charge is often too favourable by many powers of ten.", "structures": "The learned potential OrbMol-v2, with a cheap continuum and corrections from DFT, searched the number of bound waters, the donors, the protons' places, the shape and the conformation. The lowest forms were then relaxed in B3LYP-D4 by PySCF, in C-PCM water with SMD's radii, with def2-SVP on H to F, def2-TZVP on heavier atoms (less the main groups' f functions), and diffuse functions on N, chalcogens and halogens. They were ranked by their free energy in ωB97M-V, the main method, less 8 kJ/mol for each bound water, which is our estimate of its gain from outer waters. The lowest was given outer waters, as were any close second and any likely form with one or two more bound waters, which may last only among outer ones. The lowest of those was then taken, by that method and the potential's vibrations, or by DFT's own where those were in doubt. It's used in every method. The model with no outer waters uses the form from which that cluster was begun, which needn't be its own lowest. Except under its clusters, a species is described below as it is with no outer waters.", "outer_waters": "The learned potential searched about 250 arrangements of the outer waters on that form, and B3LYP-D4 relaxed the whole of the likeliest cluster in which the solute keeps its protons and ligands. Its vibrations are from one-sided differences of DFT's forces, less the potential's estimate of their anharmonic error. A solute X has the chemical potential of X(H₂O)₁₂, less that of (H₂O)₁₂ at a twelfth of the liquid's concentration. One minimum so stands for the liquid's many arrangements. Bound waters may come off as it relaxes, which leaves more than 12 outer ones, and those further ones are subtracted at water's own chemical potential. The solute's conformation isn't searched again among the waters, so it may keep an inner hydrogen bond that they would really open. A free ligand, or an ion with only water's ligands, usually has the mean of two or three independent searches. Any CCSD(T) value with outer waters is ωB97M-V's, plus what CCSD(T) changes in the reaction without them, in which each proton is for this counted as H₃O⁺ less H₂O. There is none if a species has another form among the waters.", "free_energies": "All methods share the terms for nuclear motion: a rigid rotor with B3LYP-D4's unscaled harmonic vibrations, from differences of its forces, with Grimme's free-rotor entropy for modes under about 100 cm⁻¹. Small imaginary wavenumbers, which waters' nearly free turns often give, count as real. The terms include the spin's multiplicity and the symmetry number, which for a complex and its clusters is that of its donors on the nearest ideal polyhedron, halved if it's chiral and its ligand isn't. A linear complex has the whole molecule's, if that is larger. Other forms, conformers and orbital degeneracy aren't counted. Solutes are at 1 mol/L, and water is the pure liquid.", "energies": "Final energies are single points by PySCF, in the def2-TZVPD basis with density fitting, in SMD's continuum of water at 25 °C, with SMD18's radii for Br and I and at least 2 Å for each metal. Elements past Kr have def2's scalar-relativistic core potentials, and there is no other relativity, no spin–orbit coupling and no counterpoise correction. The second continuum is C-PCM, with 1.2 times the van der Waals radii (1.32 Å for H, and at least 2.4 Å for metals) and no surface tensions. The values in a vacuum are on the same structures. There most ions with two or more negative charges don't bind their last electrons, which only the basis holds in. CCSD(T) is a composite estimate of its basis limit in a vacuum, with ωB97M-V's solvation energy added: Hartree–Fock in quadruple zeta, MP2's correlation extrapolated from triple and quadruple zeta (both by PySCF), and Psi4's DLPNO-CCSD(T) less its local MP2 in triple zeta, with its normal cut-offs, but for a tight one on pairs and looser ones on triples. The bases are jun-cc-pV(n+d)Z for H, B to F and Al to Cl, cc-pwCVnZ for the d block, and aug-cc-pwCVnZ less its highest diffuse shell for the heavier p block, with core potentials from Cu on. The d block's outer cores and the heavier p block's d shells are correlated, and other cores are frozen. On 14 small reactions of ours, the local approximation was 0.014 eV (0.6% of their mean size) from canonical CCSD(T) on average, and at most 0.04 eV (3%), and bound every complex a little too weakly.", "water": "With outer waters, a water molecule's chemical potential is the step from (H₂O)₁₂ to (H₂O)₁₃, by the means of about 16 searches of each. Without them, it's that of one molecule in the continuum, at 55.34 mol/L.", "properties": "Charges, spins and Wiberg's bond orders are of ωB97M-V's orbitals in SMD, in intrinsic atomic orbitals that are built on the free atoms' Hartree–Fock orbitals. The frontier levels are that calculation's too, where the lowest empty one is often a diffuse state, and the dipole is about the centre of mass.", "tests": "Of 464 species that were searched again with twice the starts, 13 came out over 14 kJ/mol lower with outer waters, which is 2.5 powers of ten in a constant, and 13 as much higher. The largest fall was 25 kJ/mol. Of 925 searches of outer waters on ions that had several, 1 ended over 25 kJ/mol above their middle one, or the lower of two. Such a stray is left out, but wouldn't be noticed in a complex with a ligand, which nearly always has only one. In 189 reactions with no outer waters, ωB97M-V/def2-QZVPPD was 2.9 kJ/mol from the main method on average (4.2% of their free energies' mean size). In 189 reactions with no outer waters, ωB97M-V by Psi4 was 0.9 kJ/mol from the main method on average (1.3% of their free energies' mean size).", "runs": "The runs below include those on rival forms, whose warnings needn't apply to the forms that are used."}, "results": [{"model": "with 12 outer waters", "equation": "[Ir(H₂O)₆]³⁺ + C₂O₄²⁻ ⇌ [Ir(C₂O₄)(H₂O)₄]⁺ + 2 H₂O", "known_error": "Against 553 binding constants that were measured, or follow from measured constants, ωB97M-V's values with 12 outer waters were 2.5 powers of ten off on average (50% of their mean size), with a mean error of +1.8. The other methods' average misses were: PBE0-D3(BJ) 3.3, r²SCAN-D4 2.9, CCSD(T) 2.5 (on 131). Between like-charged cases that differ only in the ion or the ligand, the 2741 changes were off by 67% of their measured mean size, and 92% of the 1754 of a power of ten or more had the right sign. Within one oxidation state, the 2708 changes were off by 67% of their measured mean size, and 92% of the 1736 of a power of ten or more had the right sign. The check of ωB97M-V, whose marks were 2 powers of ten, 50% and 85%, was missed. For the 172 with a ligand that we class, like this one, as binding by two donors, the mean error was +2.3, with a standard deviation of 1.8. For the 22 with this case's charges, the mean error was +1.6, with a standard deviation of 1.7. For the 9 with this ligand, the mean error was +1.9, with a standard deviation of 1.5. Too few have this ion to give an error for those.", "scatter": "Independent searches of one solute's outer waters scatter by about 6 kJ/mol, which here is a standard deviation of about 1.3 in the value.", "log₁₀ K of binding": {"ωB97M-V": 12.2, "PBE0-D3(BJ)": 12.9, "r²SCAN-D4": 13.1, "CCSD(T)": 16.9}, "agreement": "The 4 methods agree in sign, and span 4.7, or 39% of ωB97M-V's value. They share the structures and the model of the water, whose errors aren't in that spread."}, {"model": "with no outer waters", "equation": "[Ir(H₂O)₆]³⁺ + C₂O₄²⁻ ⇌ [Ir(C₂O₄)(H₂O)₄]⁺ + 2 H₂O", "known_error": "Against 553 binding constants that were measured, or follow from measured constants, ωB97M-V's values with no outer waters were 9.3 powers of ten off on average (185% of their mean size), with a mean error of +9.3. The other methods' average misses were: PBE0-D3(BJ) 10.0, r²SCAN-D4 10.1, LC-ωPBE-D3(BJ) 10.4, CCSD(T) 9.1 (on 188). Between like-charged cases that differ only in the ion or the ligand, the 2741 changes were off by 121% of their measured mean size, and 93% of the 1754 of a power of ten or more had the right sign. Within one oxidation state, the 2708 changes were off by 120% of their measured mean size, and 93% of the 1736 of a power of ten or more had the right sign. The check of ωB97M-V, whose marks were 2 powers of ten, 50% and 85%, was missed. For the 172 with a ligand that we class, like this one, as binding by two donors, the mean error was +9.8, with a standard deviation of 4.6. For the 22 with this case's charges, the mean error was +14.4, with a standard deviation of 6.3. For the 9 with this ligand, the mean error was +8.8, with a standard deviation of 1.9. Too few have this ion to give an error for those.", "log₁₀ K of binding": {"ωB97M-V": 26.5, "PBE0-D3(BJ)": 27.1, "r²SCAN-D4": 28.4, "LC-ωPBE-D3(BJ)": 26.7, "CCSD(T)": 31.2}, "agreement": "The 5 methods agree in sign, and span 4.7, or 18% of ωB97M-V's value. They share the structures and the model of the water, whose errors aren't in that spread.", "in_another_continuum": {"ωB97M-V in C-PCM": 40.4}}], "free_energy's_parts_kJ_per_mol": {"ωB97M-V energy in a vacuum": -2459.6, "ωB97M-V SMD solvation": 2333.9, "B3LYP-D4 nuclear motion, with spin and symmetry": -25.7, "total with no outer waters": -151.4, "ωB97M-V change to the model with outer waters": 82.0, "total with 12 outer waters": -69.4}, "species": [{"species": "[Ir(H₂O)₆]³⁺", "spin": "singlet", "spins_tried": ["singlet"], "coordination_number": 6, "shape": "octahedral", "bonds_to_the_centre": [{"donor": "H₂O", "B3LYP-D4_lengths_Å": [2.059, 2.059, 2.06, 2.06, 2.06, 2.06], "ωB97M-V_bond_orders": [0.39, 0.39, 0.39, 0.39, 0.39, 0.39]}], "ωB97M-V_charges_e": {"Ir": 1.42, "H₂O, on average": 0.26}, "most_positive_proton": {"on": "O", "ωB97M-V_charge_e": 0.458, "B3LYP-D4_bond_length_Å": 0.976}, "ωB97M-V_levels_eV": {"highest filled": -10.728, "lowest empty": 0.213}, "ωB97M-V_dipole_D": 6.64, "ωB97M-V_SMD_solvation_energy_kJ_per_mol": -2016.6, "CCSD_T1_diagnostic": 0.0139, "B3LYP-D4_zero_point_energy_kJ_per_mol": 412.2, "B3LYP-D4_symmetric_stretch_of_the_bonds_to_the_centre_cm⁻¹": 523, "symmetry_number": 24, "searched": {"relaxations by the learned potential": 264, "constitutions ranked by DFT": 4, "forms that DFT began to relax": 5}, "its_clusters_with_outer_waters": [{"hydrogen_bonds_given_to_the_outer_waters": 12, "hydrogen_bonds_taken_from_them": 3, "ωB97M-V_charge_on_them_e": 0.99, "B3LYP-D4_bonds_to_the_centre_Å": {"H₂O": [2.054, 2.056, 2.067, 2.069, 2.071, 2.079]}, "ωB97M-V_chemical_potential_less_that_with_no_outer_waters_kJ_per_mol": -102.0}, {"hydrogen_bonds_given_to_the_outer_waters": 12, "hydrogen_bonds_taken_from_them": 2, "ωB97M-V_charge_on_them_e": 0.99, "B3LYP-D4_bonds_to_the_centre_Å": {"H₂O": [2.05, 2.05, 2.054, 2.073, 2.081, 2.084]}, "ωB97M-V_chemical_potential_less_that_with_no_outer_waters_kJ_per_mol": -105.2}, {"hydrogen_bonds_given_to_the_outer_waters": 12, "hydrogen_bonds_taken_from_them": 3, "ωB97M-V_charge_on_them_e": 1.0, "B3LYP-D4_bonds_to_the_centre_Å": {"H₂O": [2.056, 2.058, 2.064, 2.066, 2.076, 2.078]}, "ωB97M-V_chemical_potential_less_that_with_no_outer_waters_kJ_per_mol": -105.7}]}, {"species": "C₂O₄²⁻", "spin": "singlet", "ωB97M-V_most_negative_donor's_charge_e": -0.78, "ωB97M-V_levels_eV": {"highest filled": -8.676, "lowest empty": 1.176}, "ωB97M-V_dipole_D": 0.0, "ωB97M-V_SMD_solvation_energy_kJ_per_mol": -932.7, "CCSD_T1_diagnostic": 0.0196, "B3LYP-D4_zero_point_energy_kJ_per_mol": 61.3, "symmetry_number": 4, "searched": {"relaxations by the learned potential": 176, "constitutions ranked by DFT": 1, "forms that DFT began to relax": 2}, "its_clusters_with_outer_waters": [{"hydrogen_bonds_given_to_the_outer_waters": 0, "hydrogen_bonds_taken_from_them": 8, "ωB97M-V_charge_on_them_e": -0.58, "ωB97M-V_chemical_potential_less_that_with_no_outer_waters_kJ_per_mol": -24.8}, {"hydrogen_bonds_given_to_the_outer_waters": 0, "hydrogen_bonds_taken_from_them": 8, "ωB97M-V_charge_on_them_e": -0.53, "ωB97M-V_chemical_potential_less_that_with_no_outer_waters_kJ_per_mol": -19.6}, {"hydrogen_bonds_given_to_the_outer_waters": 0, "hydrogen_bonds_taken_from_them": 8, "ωB97M-V_charge_on_them_e": -0.59, "ωB97M-V_chemical_potential_less_that_with_no_outer_waters_kJ_per_mol": -25.5}]}, {"species": "[Ir(C₂O₄)(H₂O)₄]⁺", "spin": "singlet", "spins_tried": ["singlet"], "coordination_number": 6, "shape": "octahedral", "opposite_each_other": ["H₂O and H₂O", "H₂O and carboxyl O of C₂O₄", "H₂O and carboxyl O of C₂O₄"], "bonds_to_the_centre": [{"donor": "carboxyl O of C₂O₄", "B3LYP-D4_lengths_Å": [2.019, 2.019], "ωB97M-V_bond_orders": [0.47, 0.47]}, {"donor": "H₂O", "B3LYP-D4_lengths_Å": [2.065, 2.065, 2.097, 2.098], "ωB97M-V_bond_orders": [0.38, 0.38, 0.33, 0.33]}], "ωB97M-V_charges_e": {"Ir": 1.37, "C₂O₄": -1.32, "H₂O, on average": 0.24}, "most_positive_proton": {"on": "O", "ωB97M-V_charge_e": 0.453, "B3LYP-D4_bond_length_Å": 0.974}, "ωB97M-V_levels_eV": {"highest filled": -9.721, "lowest empty": 0.383}, "ωB97M-V_dipole_D": 26.53, "ωB97M-V_SMD_solvation_energy_kJ_per_mol": -553.8, "CCSD_T1_diagnostic": 0.0186, "B3LYP-D4_zero_point_energy_kJ_per_mol": 342.6, "symmetry_number": 2, "searched": {"relaxations by the learned potential": 220, "constitutions ranked by DFT": 15, "forms that DFT began to relax": 7}, "B3LYP-D4_harmonic_wavenumbers_cm⁻¹": "15i 41 62 68 78 90 139 152 160 164 200 206 234 255 306 352 395 444 453 464 469 498 582 598 627 634 650 661 802 817 827 840 843 853 919 1282 1387 1594 1603 1607 1609 1709 1729 3691 3697 3701 3702 3761 3764 3769 3770", "B3LYP-D4_atoms_Å": "Ir 0.000 0.000 0.000; O -0.563 1.798 -0.725; C 0.377 2.429 -1.360; O 0.243 3.529 -1.877; C 1.743 1.677 -1.428; O 1.760 0.519 -0.842; O 2.703 2.176 -1.998; O -1.838 -0.467 0.897; O 0.634 -1.880 0.681; O 0.594 0.926 1.748; O -0.571 -0.856 -1.790; H 1.575 -2.048 0.495; H 0.218 0.519 2.550; H -1.444 -0.552 -2.099; H -2.297 -1.218 0.477; H 0.527 -2.005 1.642; H 1.562 0.919 1.870; H -2.469 0.275 0.869; H -0.622 -1.829 -1.753", "its_clusters_with_outer_waters": [{"hydrogen_bonds_given_to_the_outer_waters": 8, "hydrogen_bonds_taken_from_them": 5, "ωB97M-V_charge_on_them_e": 0.55, "B3LYP-D4_bonds_to_the_centre_Å": {"carboxyl O of C₂O₄": [2.032, 2.041], "H₂O": [2.055, 2.069, 2.077, 2.082]}, "ωB97M-V_chemical_potential_less_that_with_no_outer_waters_kJ_per_mol": -63.8}], "the_first_cluster's_B3LYP-D4_atoms_Å": "Ir 0.000 0.000 0.000; O -0.391 1.952 -0.453; C 0.651 2.641 -0.790; O 0.637 3.821 -1.119; C 1.991 1.848 -0.748; O 1.890 0.604 -0.439; O 3.063 2.409 -0.990; O -1.975 -0.470 0.463; O 0.545 -1.970 0.372; O 0.305 0.560 1.969; O -0.244 -0.442 -1.992; H 1.522 -1.987 0.581; H -0.321 0.092 2.588; H -1.192 -0.583 -2.281; H -2.246 -1.399 0.187; H 0.062 -2.418 1.122; H 1.239 0.409 2.298; H -2.573 0.179 0.009; H 0.313 -1.219 -2.310; O 2.808 0.224 2.819; H 2.949 0.310 3.774; H 3.429 0.869 2.389; O 3.159 -1.594 0.746; H 3.046 -0.780 0.213; H 3.184 -1.236 1.658; O 1.285 -2.374 -2.889; H 2.227 -2.235 -2.604; H 1.037 -3.236 -2.521; O -3.107 1.511 -0.946; H -3.817 2.105 -0.661; H -2.270 2.016 -0.870; O -1.628 -0.753 3.238; H -2.170 -0.562 2.449; H -2.132 -0.437 4.029; O 4.545 1.832 1.453; H 4.759 2.683 1.866; H 4.157 2.065 0.586; O -0.928 -3.162 2.241; H -0.561 -3.840 2.828; H -1.197 -2.399 2.810; O -2.584 -2.982 0.015; H -2.138 -3.353 -0.761; H -2.055 -3.286 0.785; O -2.925 0.077 5.491; H -3.839 -0.241 5.557; H -2.999 1.043 5.559; O -2.780 -0.562 -2.772; H -3.078 0.195 -2.222; H -3.258 -1.329 -2.420; O 4.845 0.537 -2.175; H 4.280 1.190 -1.708; H 5.698 0.574 -1.716; O 3.871 -2.049 -2.102; H 3.861 -2.269 -1.155; H 4.198 -1.116 -2.129"}], "run_times": ["a search by a learned potential (OrbMol-v2, with a cheap continuum), with single points by B3LYP-D4 in C-PCM water in PySCF, 3 runs (3 to 19 atoms): 18 to 113 s each on 8 vCPUs (AMD EPYC, Intel Xeon).", "relaxation of the likeliest forms by B3LYP-D4 in C-PCM water, in PySCF, 2 runs (19 to 22 atoms): 425 to 697 s each on 8 vCPUs (AMD EPYC).", "a search by a learned potential (OrbMol-v2, with a cheap continuum), with single points and forces by B3LYP-D4 in C-PCM water in PySCF (19 atoms): 163 s on 8 vCPUs (AMD EPYC).", "relaxation of the likeliest forms by B3LYP-D4 in C-PCM water, in PySCF, 2 runs (3 to 6 atoms): 17 to 27 s each on 4 vCPUs (AMD EPYC).", "vibrations by B3LYP-D4 in C-PCM water, in PySCF, 2 runs (3 to 6 atoms): 5 to 36 s each on 4 vCPUs (AMD EPYC).", "def2-TZVPD single points in PySCF, in four functionals in SMD water, and in ωB97M-V also in C-PCM and a vacuum, 9 runs (3 to 19 atoms): 11 to 922 s each on 4 vCPUs (AMD EPYC, Intel Xeon).", "vibrations by B3LYP-D4 in C-PCM water, in PySCF, 2 runs (19 atoms): 270 to 502 s each on 16 vCPUs (Intel Xeon).", "a search of outer waters by a learned potential (OrbMol-v2, with a cheap continuum), 7 runs (42 to 55 atoms): 415 to 1,221 s each on 32 vCPUs (AMD EPYC, Intel Xeon).", "relaxation with outer waters by B3LYP-D4 in C-PCM water, in PySCF, 7 runs (42 to 55 atoms): 585 to 2,362 s each on 16 vCPUs (AMD EPYC, Intel Xeon).", "vibrations with outer waters by B3LYP-D4 in C-PCM water, in PySCF, 12 runs (42 to 55 atoms): 1,340 to 2,356 s each on 32 vCPUs (AMD EPYC, Intel Xeon).", "def2-TZVPD single points in PySCF, in three functionals in SMD water, 6 runs (42 to 55 atoms): 539 to 1,397 s each on 16 vCPUs (AMD EPYC).", "a search by a learned potential (OrbMol-v2, with a cheap continuum), with single points and forces by B3LYP-D4 in C-PCM water in PySCF (22 atoms): 389 s on 16 vCPUs (AMD EPYC).", "def2-TZVPD single points in PySCF, in three functionals in SMD water (55 atoms): 1,194 s on 32 vCPUs (AMD EPYC)."]}